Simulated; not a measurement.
{"formula": "InTaF6", "space_group": "Fm-3m", "property": "Bader charges", "method": {"name": "r²SCAN, with Bader's analysis of the density", "program": "our DFT code", "known_error": "In our tests on over 100 crystals, our DFT code's and VASP's mean charges of an element differed by 0.01 e in the median, and by about 0.3 e at most, in perchlorates, where our DFT code's match a calculation with all the electrons."}, "notes": ["A Bader charge is not an oxidation state: in a salt it's usually smaller, and in an alloy it also counts how the atoms share the space.", "Our own script averages the atoms' charges, and gives any maximum of the density on a bond between two like atoms of a non-metal or metalloid to those atoms.", "The values leave out spin–orbit coupling.", "The remaining notes are on the crystal's structure and ground state.", "The gap of a halide in r²SCAN is typically 25 to 35% too narrow, by our tests.", "With spin–orbit coupling a gap in r²SCAN is usually too narrow, so it needn't be nearer the real one than the gap without."], "values": {"mean_charges_e": {"In": 1.01, "Ta": 3.29, "F": -0.72}, "mean_basin_volumes_Å3": {"In": 31.6, "Ta": 8.7, "F": 17.3}}, "structure": {"cell": {"a": 9.369}, "sites": [["In", "4a", 0, 0, 0], ["Ta", "4b", 0.5, 0.5, 0.5], ["F", "24e", 0.2964, 0, 0]], "relaxed_in": "r²SCAN", "starting_structure": "a calculated one, made by putting other elements into a structure from the Materials Project or the Crystallography Open Database and relaxing it with the learned potential PET-OMat"}, "ground_state": {"method": "r²SCAN", "program": "our DFT code", "energy_above_hull_meV_per_atom": 27, "magnetic_order": "none"}, "notes_on_the_results": {"notes": ["The basins leave out 30% of the cell, where the density is under 0.001 electrons per bohr³.", "The remaining notes are on the crystal's structure and ground state.", "The crystal lies 27 meV per atom above another structure of this formula, one built by analogy with a form of InTaCl₆, in space group P1."]}, "run_times": {"this_property": ["Our DFT code, r²SCAN single point with Bader charges (8 atoms, 6×6×6 k-mesh): 4 s on 4 vCPUs (AMD EPYC)."]}}